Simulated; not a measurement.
{"formula": "V2NiAl", "space_group": "P4/mmm", "property": "Bader charges", "method": {"name": "r²SCAN, with Bader's analysis of the density", "program": "our DFT code", "known_error": "In our tests on over 100 crystals, our DFT code's and VASP's mean charges of an element differed by 0.01 e in the median, and by about 0.3 e at most, in perchlorates, where our DFT code's match a calculation with all the electrons."}, "notes": ["A Bader charge is not an oxidation state: in a salt it's usually smaller, and in an alloy it also counts how the atoms share the space.", "Our own script averages the atoms' charges, and gives any maximum of the density on a bond between two like atoms of a non-metal or metalloid to those atoms.", "Electrons between the atoms, as in an electride, count as an atom's unless the density has a maximum there.", "The remaining notes are on the crystal's structure and ground state.", "r²SCAN can give a metal moments that are too large, or that the real one lacks, and can choose the wrong order."], "structure": {"cell": {"a": 3.516, "c": 4.176}, "sites": [["V", "2e", 0, 0.5, 0.5], ["Ni", "1a", 0, 0, 0], ["Al", "1c", 0.5, 0.5, 0]], "relaxed_in": "r²SCAN", "starting_structure": "a calculated one from the Alexandria database"}, "values": {"mean_charges_e": {"V": 0.46, "Ni": -1.7, "Al": 0.78}, "mean_basin_volumes_Å3": {"V": 11.8, "Ni": 17.8, "Al": 10.2}}, "ground_state": {"method": "r²SCAN", "program": "our DFT code", "energy_above_hull_meV_per_atom": 72, "magnetic_order": "antiferromagnetic"}, "run_times": {"this_property": ["Our DFT code, r²SCAN single point with Bader charges (8 atoms, 784 k-points, spin-polarised): 53 s on 4 vCPUs (AMD EPYC)."]}}